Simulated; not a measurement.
{"formula": "ErMnO3", "space_group": "P6_3cm", "property": "effective masses", "method": {"name": "r²SCAN+U without spin–orbit coupling or phonons, as the bare bands' conductivity masses, averaged over each edge's carriers at 300 K", "program": "Our DFT code and BoltzTraP2 26.3.1"}, "notes": ["A carrier's mass is the harmonic mean over directions.", "The distance to the next band is the least at one k-point, among the states within 0.1 eV of the edge.", "The masses are averaged over magnetic domains.", "A density-of-states mass is that of one band with both spins which would hold as many carriers.", "Real 4f levels, which are left out, can lie within the gap, and then take the place of a band edge.", "The moments are held in their order, which a real crystal may have lost at 300 K. Another order, even of nearly the same energy, can halve or double a heavy mass.", "These masses can depend strongly on the U, and with the same U two codes differed by a quarter in one of our tests. Real carriers in such a crystal may hop as small polarons, which are left out.", "The remaining notes are on the crystal's structure and ground state.", "Er is calculated as trivalent, with its 4f electrons held in the core, so their moment and levels are left out. Its PAW file is pslibrary's, regenerated with an added f projector that was set by agreement with VASP.", "In our tests on oxides, the gap in r²SCAN with a U missed measured ones by 0.5 eV on average, and was about as often too wide as too narrow.", "r²SCAN+U can choose the wrong magnetic order, or give one to a crystal that really has none."], "caution": "Some of these results are doubtful; see the notes after them.", "values": {"electron_mass_mₑ": 1.0, "electron_masses_by_direction_mₑ": {"in the ab plane": 0.71, "along c": 13}, "electron_density_of_states_mass_mₑ": 1.1, "effective_density_of_conduction_states_at_300_K_per_cm3": 2.7e+19, "conduction_bottom_at": "Γ", "distance_to_the_next_conduction_band_of_its_spin_eV": 0.0, "distance_to_the_conduction_bottom_of_the_other_spin_eV": 0.61, "hole_mass_mₑ": 6.0, "hole_masses_by_direction_mₑ": {"in the ab plane": 4.5, "along c": 20}, "hole_density_of_states_mass_mₑ": 5.5, "effective_density_of_valence_states_at_300_K_per_cm3": 3.2e+20, "valence_top_at": "Γ", "distance_to_the_next_valence_band_of_its_spin_eV": 0.0, "distance_to_the_valence_top_of_the_other_spin_eV": 0.48}, "structure": {"cell": {"a": 6.076, "c": 11.388}, "sites": [["Er", "2a", 0, 0, 0], ["Er", "4b", "1/3", "2/3", 0.0454], ["Mn", "6c", 0.3336, 0, 0.2758], ["O", "2a", 0, 0, 0.3007], ["O", "4b", "1/3", "2/3", 0.2547], ["O", "6c", 0.3051, 0, 0.1117], ["O", "6c", 0.361, 0, 0.4397]], "relaxed_in": "r²SCAN+U (U = 1.7 eV on Mn)", "starting_structure": "a measured one from the Crystallography Open Database"}, "ground_state": {"method": "r²SCAN+U", "program": "our DFT code", "energy_above_hull_meV_per_atom": 0, "magnetic_order_without_4f_moments": "ferrimagnetic", "kind_of_order_is_decided_in_this_method": false}, "notes_on_the_results": {"notes": ["The gap of these bands, 1.33 eV, is well under HSE06's, 2.64, but HSE06 can overstate the gaps of such compounds, so either may be the nearer.", "The remaining notes are on the crystal's structure and ground state.", "The magnetic order is undecided, since the lowest states are too close to rank with confidence.", "The gap depends on the order: in r²SCAN+U and on the same k-points, another state, with opposed spins and no net moment, has a gap that is 0.06 eV wider."], "on_the_method": {"known_error": "We have no test on magnets or on bands as narrow as its holes', whose masses depend strongly on the functional and the U, and whose real carriers often hop as small polarons."}}, "run_times": {"this_property": ["Our DFT code, r²SCAN+U single point with band energies, 8 runs (30 atoms, 320 k-points, spin-polarised): from 57 s (bands at 1 k-point) to 3.3 min (bands at 160 k-points) on 16 vCPUs (AMD EPYC), summing to 20 min.", "BoltzTraP2, band interpolation and Boltzmann transport (30 atoms, 8 bands, 251 irreducible k-points): 6 s on 4 vCPUs (AMD EPYC).", "Together these used 5.2 vCPU-hours."]}}